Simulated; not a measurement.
{"formula": "Ag2Cu3F8", "space_group": "C2/m", "property": "magnetic ground state among collinear orders", "method": {"name": "r²SCAN", "program": "dft", "known_error": "On insulators without a U in our tests, it told rightly whether a magnet has a net moment or is an antiferromagnet in 124 of 135, missed measured ordered moments by 0.4 μB on average, and gave an order to 9 of 22 that really have none. Its competing phases and elements may have used any of our builds. Put on one zero, their energies agreed within 0.13 meV per atom in nine of ten, but about one magnetic run in fifty ended in another state."}, "notes": ["The moments are spins alone, and a site's is that within a sphere whose radius is about 0.4 of its atom's shortest bond.", "A label such as Cu1 counts that element's sites, in the structure's order."], "caution": "Some of these results are doubtful; see the notes after them.", "structure": {"cell": {"a": 10.595, "b": 5.865, "c": 5.762, "beta": 95.92}, "sites": [["Ag", "4i", 0.2774, 0, 0.9935], ["Cu", "2a", 0, 0, 0], ["Cu", "4h", 0, 0.2513, 0.5], ["F", "4i", 0.1025, 0, 0.6411], ["F", "4i", 0.3963, 0, 0.371], ["F", "8j", 0.0987, 0.2246, 0.1708]], "relaxed_in": "r²SCAN", "starting_structure": "a calculated one from the Alexandria database"}, "values": {"magnetic_order": "ferromagnetic", "kind_of_order_is_decided_in_this_method": false, "net_moment_μB_per_formula_unit": 3.0, "magnetisation_T": 0.2, "site_moments_μB": {"Cu1": 0.74, "Cu2": 0.77, "F1": 0.1, "F2": 0.11, "F3": 0.06}, "list_of_orders": [{"order": "spins opposed in all of the Cu2–Cu2 pairs at 2.92 Å, none at 2.95 Å, none of the Cu1–Cu2 pairs at 3.24 Å, half of the Cu2–Cu2 pairs at 5.30 Å and half of the Cu1–Cu2 pairs at 5.94 Å", "energy_meV_per_magnetic_atom": -0.3}, {"order": "spins opposed in none of the Cu2–Cu2 pairs at 2.92 Å, none at 2.95 Å, none of the Cu1–Cu2 pairs at 3.24 Å, all of the Cu2–Cu2 pairs at 5.30 Å and all of the Cu1–Cu2 pairs at 5.94 Å", "energy_meV_per_magnetic_atom": -0.2}, {"order": "parallel spins", "energy_meV_per_magnetic_atom": 0}]}, "ground_state": {"method": "r²SCAN", "program": "dft", "energy_above_hull_meV_per_atom": 66}, "notes_on_the_results": {"notes": ["By their coarse meshes of k-points, the list's energies can be several meV off.", "The lowest orders that were compared lie within 1 meV per magnetic atom of each other, so in this method the crystal would order only below about 10 K, if at all, unless other pairs of spins couple more strongly.", "The magnetic order is undecided, since the lowest states are too close to rank with confidence. One of them has opposed spins and no net moment, and the values are for another.", "No state is clearly lower than this one, of those found from 14 collinear starts. The list's distances and energies, per Cu, are from rougher runs with fewer k-points, on the structure relaxed from parallel spins. With the full k-points, and relaxed only where that promised a gain, the best other state lies 0.3 meV per Cu lower. That is so slight that parallel spins are shown by convention. The gap depends on the order: in r²SCAN and on the same k-points, another state, with opposed spins and no net moment, has a gap that is 0.10 eV wider. In the rougher runs, an opposed order at +1.3 meV per Cu has a gap in r²SCAN that is 0.15 eV wider than parallel spins'. The list leaves out further states, from +0.2 up.", "Without a U, the gap in r²SCAN of a compound with moments on an open d shell can be several times too narrow."]}}